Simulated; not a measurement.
{"formula": "Ra2Cu2VF12", "space_group": "P-1", "property": "magnetic ground state among collinear orders", "method": {"name": "r²SCAN+U (U = 3 eV on Cu and 1 eV on V)", "program": "dft", "known_error": "On oxides and halides with a U in our tests, it told rightly whether a magnet has a net moment or is an antiferromagnet in 158 of 184, missed measured ordered moments by 0.3 μB on average, and gave an order to 10 of 11 that really have none."}, "notes": ["The moments are spins alone, and a site's is that within a sphere whose radius is about 0.4 of its atom's shortest bond.", "A label such as F3 counts that element's sites, in the structure's order.", "The values with spin–orbit coupling rest on a further run, with no atom moved and the spins started along c. All the others leave it out.", "Nearly all the compounds of Ra from which the hull is built are copies of like elements' compounds, so a missing competing phase is likelier than usual.", "In our tests on five chlorides and bromides, the gap in r²SCAN with a U was up to 1.5 eV too narrow. We have tested no fluoride, whose gap may be several eV too narrow."], "caution": "Some of these results are doubtful; see the notes after them.", "values": {"magnetic_order": "ferrimagnetic", "kind_of_order_is_decided_in_this_method": false, "net_moment_μB_per_formula_unit": 1.0, "magnetisation_T": 0.049, "site_moments_μB": {"Cu": 0.79, "V": -0.77, "F3": 0.05, "F4": 0.05, "F6": 0.05}, "with_spin_orbit": {"sizes_of_spin_moments_μB": {"Cu": 0.79, "V": 0.77}, "net_spin_moment_μB_per_formula_unit": 0.99}, "without_it_on_the_same_k_points": {"sizes_of_spin_moments_μB": {"Cu": 0.79, "V": 0.77}, "net_spin_moment_μB_per_formula_unit": 1.0}, "list_of_orders": [{"order": "spins opposed in none of the Cu–Cu pairs at 3.06 Å, all of the Cu–V pairs at 3.63 Å, all at 3.66 Å and none at 5.63 Å", "energy_meV_per_magnetic_atom": -4.9}, {"order": "the ground state's order (spins opposed in none of the Cu–Cu pairs at 3.06 Å, all of the Cu–V pairs at 3.63 Å, all at 3.66 Å and all at 5.63 Å)", "energy_meV_per_magnetic_atom": -4.9}, {"order": "spins opposed in all of the Cu–Cu pairs at 3.06 Å, all of the Cu–V pairs at 3.63 Å, all at 3.66 Å and all at 5.63 Å", "energy_meV_per_magnetic_atom": -4.8}, {"order": "parallel spins", "energy_meV_per_magnetic_atom": 0}]}, "structure": {"cell": {"a": 5.381, "b": 7.169, "c": 7.438, "alpha": 65.15, "beta": 69.61, "gamma": 71.9}, "sites": [["Ra", "2i", 0.2213, 0.2881, 0.286], ["Cu", "2i", 0.45, 0.7134, 0.3319], ["V", "1a", 0, 0, 0], ["F", "2i", 0.0424, 0.7431, 0.9964], ["F", "2i", 0.0951, 0.8852, 0.2522], ["F", "2i", 0.2364, 0.4561, 0.5573], ["F", "2i", 0.3254, 0.8455, 0.5282], ["F", "2i", 0.3613, 1.0085, 0.8612], ["F", "2i", 0.4585, 0.4095, 0.8646]], "relaxed_in": "r²SCAN+U (U = 3 eV on Cu and 1 eV on V)", "starting_structure": "a guess, made by putting other elements into another crystal's structure, with its cell estimated from like compounds, by learned potentials and a fit to DFT's volumes"}, "ground_state": {"method": "r²SCAN+U", "program": "dft", "energy_above_hull_meV_per_atom": 2}, "notes_on_the_results": {"notes": ["By their coarse meshes of k-points, the list's energies can be several meV off.", "The magnetic order is undecided, since the lowest states are too close to rank with confidence. One of them has opposed spins and no net moment, and the values are for another. Spins are parallel out to 3.06 Å, and opposed in all of the Cu–V pairs at 3.60 Å and in all at 3.67 Å.", "No state is clearly lower than this one, of those found from 18 collinear starts. The list's distances and energies, per Cu or V atom, are from rougher runs with fewer k-points, on the structure relaxed from parallel spins. With the two compared states relaxed and with the full k-points, this state lies 5.3 meV per Cu or V atom below parallel spins. The list leaves out further states, from −4.7 up.", "The electrons with a U may settle in several states, and this is the lowest that a search found in this cell."]}}